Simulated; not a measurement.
{"formula": "FeNiB2", "space_group": "Amm2", "property": "phonon-limited electrical resistivity", "method": {"name": "An attempt at harmonic phonons and their coupling to each spin's electrons by linear response in PBEsol, without spin–orbit coupling, and then at the Boltzmann equation with the spins held as they came out, whose result our own script scales to the converged plasma energies", "program": "dft"}, "notes": ["Magnons and disorder of the spins are left out. They add to the resistivity and mix the two spins' currents, the more so the nearer the ordering temperature is, which isn't calculated here.", "These numbers are for spins that are held in order, which can itself make directions differ. If the real crystal orders only below 300 K, or not at all, then at 300 K its current isn't polarised, and any disordered moments may scatter more than the phonons do.", "It's in PBEsol since we don't run r²SCAN's linear response on magnets.", "The remaining notes are on the crystal's structure and ground state.", "r²SCAN can give a metal moments that are too large, or that the real one lacks, and can choose the wrong order."], "caution": "Some of these results are doubtful; see the notes after them.", "values": {"resistivity_300K_microohm_cm": null}, "structure": {"cell": {"a": 2.964, "b": 2.92, "c": 7.361}, "sites": [["Fe", "2a", 0, 0, 0], ["Ni", "2b", 0.5, 0, 0.2866], ["B", "2a", 0, 0, 0.7138], ["B", "2b", 0.5, 0, 0.5736]], "relaxed_in": "r²SCAN", "starting_structure": "a calculated one from the Open Quantum Materials Database"}, "ground_state": {"method": "r²SCAN", "program": "dft", "energy_above_hull_meV_per_atom": 0, "magnetic_order": "antiferromagnetic"}, "notes_on_the_results": {"notes": ["No value is given. PBEsol loses or turns 49% of its moments, so the response would be of another state than the ground state's. Either state may be the real one.", "The run's numbers follow all the same. They may be far off.", "The DFT code relaxed the crystal again in PBEsol, starting from the ground state's magnetic order, where its volume is 2.6% smaller and its cell's proportions change by 2%. The moments within its atoms' spheres are 50% below the ground state's. Linear response gave its harmonic phonons and their coupling to each spin's electrons, on a mesh that stands for a supercell 11 Å wide.", "With the spins held as they came out, the Boltzmann equation gives a perfect crystal 68.6 μΩ cm from phonons at 300 K, as the inverse of its mean conductivity. Its principal values are 53.6, 57.6 and 129. The mean free path, weighted by the current, is 2.95 nm. That is so short that a real crystal's resistivity would begin to saturate.", "Carriers, in PBEsol: those of each spin have a plasma energy of 1.69 eV and 0.24 states per eV per atom, with λ = 0.40 and λ_tr = 0.40. λ_tr counts each collision by how much it turns the current.", "The two spins conduct alike along every direction, so the current isn't polarised.", "By Drude's formula, the resistivity is scaled from the plasma energies on the Fermi surface's mesh to the converged ones. On half as many points along each axis of that mesh, it differs by up to 2%. For a spin that carries much of the current, the density of states on the mesh for the Fermi surface is 4% below the converged one, so λ is probably about as much too low. The phonons' own mesh wasn't refined. At q = (0, 0.12, 0.87), q = (0, 0.13, −0.13), q = (0, 0.25, 0.75), q = (0.5, 0.12, 0.87), q = (0.5, 0.13, −0.13) and q = (0.5, 0.25, 0.75) in the reciprocal axes of the cell that is given, where a distortion would double the magnetic cell, the phonons are merely interpolated, so an instability there could be missed.", "The remaining notes are on the crystal's structure and ground state.", "In its magnetic order, a distortion shifts atoms by up to 0.01 Å, which is averaged out in the structure that is given."], "on_the_method": {"known_error": "It leaves out magnons and disorder of the spins, and in our tests it gave 0.24 to 0.79 times the measured resistivities of seven magnets that are ordered at 300 K, and Fe's current a polarisation of 21%, against 77% measured in a film (arXiv:2412.20531). Those runs had passed the checks that this one failed."}}, "run_times": {"this_property": ["PBEsol single point (16 atoms, 80 k-points, spin-polarised): 16 s on 4 vCPUs (Intel Xeon).", "PBEsol single point (16 atoms, 720 k-points, spin-polarised): 43 s on 16 vCPUs (Intel Xeon).", "PBEsol relaxation (16 atoms, 330 k-points, spin-polarised, 6 steps): 23 s on 16 vCPUs (Intel Xeon).", "PBEsol DFPT electron–phonon coupling with its ground state and Boltzmann resistivity (16 atoms, 324 k-points, 12-point q-mesh, 6,144-point fine k- and q-mesh, spin-polarised): 3.2 h on 60 vCPUs (Intel Xeon).", "Together these used 191 vCPU-hours."]}}